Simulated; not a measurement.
{"formula": "Ca4PdO6", "space_group": "R-3c", "property": "refractive index and optical absorption", "method": {"name": "r²SCAN by independent particles, moved to HSE06's gap, without excitons, local fields, phonons or spin–orbit coupling", "program": "dft", "known_error": "In our tests on 54 crystals with direct gaps over 1.2 eV, it missed the refractive index measured below the gap by 3% on average, while Abbe numbers were about a quarter too high, and absorption near the edge was often only half the measured."}, "notes": ["If this gap lies between the filled and the empty d levels of Pd, excitations within that shell can absorb light far below it.", "The onsets share the error of HSE06's gap. We have no test on such crystals, and in our tests on nine compounds of Pd, Pt or Ir without moments, none an oxide, fluoride or chloride, HSE06 missed the measured gap by 0.3 eV on average, either way.", "The remaining notes are on the crystal's structure and ground state.", "In our tests on compounds of Rh, Ir, Pd, Pt or Au with oxygen or a halogen, the gap in r²SCAN was typically 30 to 50% narrower than HSE06's, which may itself be too wide."], "structure": {"cell": {"a": 9.279, "c": 11.184}, "sites": [["Ca", "6a", 0, 0, 0.25], ["Ca", "18e", 0.3663, 0, 0.25], ["Pd", "6b", 0, 0, 0], ["O", "36f", 0.033, 0.1917, 0.3956]], "relaxed_in": "r²SCAN", "starting_structure": "a calculated one from the Materials Project"}, "values": {"refractive_index_at_long_wavelengths": 2.12, "electronic_permittivity": 4.51, "refractive_index_at_589_nm": 2.21, "refractive_index_at_589_nm_by_polarisation": {"across c": 2.19, "along c": 2.23}, "birefringence_at_long_wavelengths": 0.035, "birefringence_at_589_nm": 0.04, "abbe_number": 17, "onset_of_direct_absorption_at_1_per_μm_eV": 3.84, "onset_above_band_gap_eV": 0.25, "onset_of_direct_absorption_at_10_per_μm_eV": 4.12, "direct_absorption_at_589_nm_per_μm": 0, "efficiency_of_an_ideal_solar_cell_0.5_μm_thick_by_direct_absorption_percent": 0.2}, "ground_state": {"method": "r²SCAN", "program": "dft", "energy_above_hull_meV_per_atom": 0, "magnetic_order": "none"}, "notes_on_the_results": {"notes": ["Every transition is moved up by 1.35 eV, which makes the least direct gap 3.59 eV, as in HSE06. That is also its band gap.", "The transition across r²SCAN's least direct gap, at Γ, is forbidden or nearly so: its Kane energy 2|p|²/m is under 0.01 eV. The first transition at that point whose mean Kane energy is 1 eV or more lies 0.87 eV higher.", "Up to 11 eV, the mean ε₂, smoothed, has peaks of 6.9 at 5.0 eV, 5.6 at 6.9 eV and 4.7 at 10.4 eV."]}, "run_times": {"this_property": ["HSE06 single point with band energies (22 atoms, 32 k-points, bands at 2 k-points): 35 s on 16 vCPUs (AMD EPYC).", "r²SCAN single point with independent-particle optics, 2 runs (22 atoms, 54 k-points): 13 s (1 k-point for the optics, 81 empty bands) and 10 min (112 empty bands) on 4 vCPUs (AMD EPYC).", "Together these used 50 vCPU-minutes."]}}